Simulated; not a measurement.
{"series": "BH2F* → BHF* + H*, on the clean faces of conductors", "what_changes": "the face", "about": "These values are gathered from the members' own records, and the series may have further members that aren't given here. A pair of members is compared in the methods that have both. The methods disagree on it if two put it in opposite orders, each by more than any stated margin, and it's otherwise too close to tell if one is within that margin. Signs are counted likewise. A percentage is null where the mean size is within the margin. Agreement between methods doesn't show that they're right.", "quantities": [{"quantity": "the reaction's energy, in eV", "methods_and_checks": ["Plane-wave PAW DFT. rev-vdW-DF2 made the structures and vibrations, from starts that learned potentials proposed, and r²SCAN+rVV10, optB88-vdW and RPBE are single points on those structures. optB88-vdW is close kin to rev-vdW-DF2, so their agreement shows little, and RPBE has no dispersion, so it binds large fragments too weakly. A star marks what is adsorbed. Each fragment is alone in its cell on a clean face, where a film that grows is crowded and rough. Energies are electronic, with no zero-point energy unless they say so. Against 9 binding energies of H, O and small molecules on Ru, Rh and Ir, derived from measurements, the mean absolute error was 0.33 eV (29% of the mean size) in rev-vdW-DF2, 0.49 (43%) in r²SCAN+rVV10, 0.33 (29%) in optB88-vdW and 0.29 (25%) in RPBE. In rev-vdW-DF2, all of them were too strong. RPBE's error is mostly that of NH₃ and two alkanes, which it binds too weakly or not at all. In rev-vdW-DF2, 7 differences between them of over 0.2 eV (0.61 on average) were 25% off, and 100% had the right sign. So rev-vdW-DF2 missed our pass mark (0.2 eV and 25%, with differences under 50% off and 85% right in sign). Trends between faces are barely tested. No measured case had a halogen, a precursor or a large ligand, or was on Mo or a compound."], "members": [{"member": "Mo(110)", "rev-vdW-DF2": -0.31, "r²SCAN+rVV10": -0.35, "optB88-vdW": -0.27, "RPBE": -0.38}, {"member": "Mo(111)", "rev-vdW-DF2": -0.14, "r²SCAN+rVV10": -0.21, "optB88-vdW": -0.12, "RPBE": -0.21}, {"member": "Mo(321)", "rev-vdW-DF2": -0.53, "r²SCAN+rVV10": -0.67, "optB88-vdW": -0.49, "RPBE": -0.55}, {"member": "Rh(100)", "rev-vdW-DF2": -1.42, "r²SCAN+rVV10": -1.68, "optB88-vdW": -1.29, "RPBE": -0.96}, {"member": "Rh(111)", "rev-vdW-DF2": -1.21, "r²SCAN+rVV10": -1.44, "optB88-vdW": -1.09, "RPBE": -0.78}, {"member": "Rh(211)", "rev-vdW-DF2": 0.5, "r²SCAN+rVV10": 0.59, "optB88-vdW": 0.42, "RPBE": 0.48}, {"member": "W(110)", "rev-vdW-DF2": -0.38, "r²SCAN+rVV10": -0.49, "optB88-vdW": -0.33, "RPBE": -0.43}], "agreement": {"margin": 0.05, "all methods but RPBE": {"on_each_member's_sign": {"agree": 7, "disagree": 0}, "on_each_pair's_order": {"agree": 21, "disagree": 0}}, "all methods": {"on_each_member's_sign": {"agree": 7, "disagree": 0}, "on_each_pair's_order": {"agree": 20, "disagree": 0, "too_close_to_tell": 1}}, "r²SCAN+rVV10 against rev-vdW-DF2": {"on_each_member's_sign": {"agree": 7, "disagree": 0}, "on_each_pair's_order": {"agree": 21, "disagree": 0}, "mean_difference": -0.109, "mean_absolute_difference_as_percent_of_the_mean_size": 20.9, "mean_absolute_difference_in_changes_between_members_as_percent_of_their_mean_size": 18.5}, "optB88-vdW against rev-vdW-DF2": {"on_each_member's_sign": {"agree": 7, "disagree": 0}, "on_each_pair's_order": {"agree": 21, "disagree": 0}, "mean_difference": 0.0457, "mean_absolute_difference_as_percent_of_the_mean_size": 10.7, "mean_absolute_difference_in_changes_between_members_as_percent_of_their_mean_size": 10.3}, "RPBE against rev-vdW-DF2": {"on_each_member's_sign": {"agree": 7, "disagree": 0}, "on_each_pair's_order": {"agree": 20, "disagree": 0, "too_close_to_tell": 1}, "mean_difference": 0.0943, "mean_absolute_difference_as_percent_of_the_mean_size": 24.9, "mean_absolute_difference_in_changes_between_members_as_percent_of_their_mean_size": 32.3}}}, {"quantity": "the barrier, as the rise from the reactants to the highest of them, the top and the products, in eV", "methods_and_checks": ["Plane-wave PAW DFT. rev-vdW-DF2 made the structures and vibrations, from starts that learned potentials proposed, and r²SCAN+rVV10, optB88-vdW and RPBE are single points on those structures. optB88-vdW is close kin to rev-vdW-DF2, so their agreement shows little, and RPBE has no dispersion, so it binds large fragments too weakly. A star marks what is adsorbed. Each fragment is alone in its cell on a clean face, where a film that grows is crowded and rough. Energies are electronic, with no zero-point energy unless they say so. Against 15 barriers of small molecules on Ru, Rh, Ir and NiAl, derived from measurements (three are those of functionals that match molecular beams, one of them RPBE), the mean absolute error was 0.41 eV (46% of the mean size) in rev-vdW-DF2, 0.50 (55%) in r²SCAN+rVV10, 0.35 (39%) in optB88-vdW and 0.16 (18%) in RPBE. On average rev-vdW-DF2 put the 7 from the gas 0.56 eV (77%) too low, the 5 splittings on the surface 0.29 eV (31%) too low and the 3 recombinations 0.28 eV (22%) too high. In rev-vdW-DF2, 29 differences between them of over 0.2 eV (0.87 on average) were 58% off, and 86% had the right sign. So rev-vdW-DF2 missed our pass mark (0.2 eV and 25%, with differences under 50% off and 85% right in sign). RPBE met it. Trends between faces are barely tested. No measured case had a halogen, a precursor or a large ligand, or was on Mo or a silicide."], "members": [{"member": "Mo(110)", "rev-vdW-DF2": 0.03, "r²SCAN+rVV10": 0.01, "optB88-vdW": 0.08, "RPBE": 0.0}, {"member": "Mo(111)", "rev-vdW-DF2": 0.24, "r²SCAN+rVV10": 0.21, "optB88-vdW": 0.26, "RPBE": 0.21}, {"member": "Mo(321)", "rev-vdW-DF2": 0.07, "r²SCAN+rVV10": 0.01, "optB88-vdW": 0.15, "RPBE": 0.13}, {"member": "Rh(100)", "note": "On the lowest proposed path DFT found no saddle, and its start relaxed straight to the products. Further bonds part past its top.", "rev-vdW-DF2": 0.0, "r²SCAN+rVV10": 0.0, "optB88-vdW": 0.0, "RPBE": 0.0}, {"member": "Rh(111)", "note": "On the lowest proposed path DFT couldn't converge this step's saddle, so the barrier is only an estimate, which may be too high or too low. Further bonds part past its top. ", "rev-vdW-DF2": 0.0, "r²SCAN+rVV10": 0.0, "optB88-vdW": 0.0, "RPBE": 0.0}, {"member": "Rh(211)", "note": "Further bonds part past its top.", "rev-vdW-DF2": 0.5, "r²SCAN+rVV10": 0.59, "optB88-vdW": 0.42, "RPBE": 0.48}, {"member": "Ru(0001)", "rev-vdW-DF2": 0.09, "r²SCAN+rVV10": 0.1, "optB88-vdW": 0.09, "RPBE": 0.08}, {"member": "W(110)", "rev-vdW-DF2": 0.05, "r²SCAN+rVV10": 0.01, "optB88-vdW": 0.09, "RPBE": 0.01}], "agreement": {"margin": 0.05, "all methods but RPBE": {"on_each_member's_sign": {"agree": 3, "disagree": 0, "too_close_to_tell": 5}, "on_each_pair's_order": {"agree": 15, "disagree": 1, "too_close_to_tell": 12}}, "all methods": {"on_each_member's_sign": {"agree": 3, "disagree": 0, "too_close_to_tell": 5}, "on_each_pair's_order": {"agree": 15, "disagree": 1, "too_close_to_tell": 12}}, "r²SCAN+rVV10 against rev-vdW-DF2": {"on_each_member's_sign": {"agree": 3, "disagree": 0, "too_close_to_tell": 5}, "on_each_pair's_order": {"agree": 16, "disagree": 0, "too_close_to_tell": 12}, "mean_difference": -0.00625, "mean_absolute_difference_as_percent_of_the_mean_size": 25.5, "mean_absolute_difference_in_changes_between_members_as_percent_of_their_mean_size": 28.8}, "optB88-vdW against rev-vdW-DF2": {"on_each_member's_sign": {"agree": 4, "disagree": 0, "too_close_to_tell": 4}, "on_each_pair's_order": {"agree": 17, "disagree": 0, "too_close_to_tell": 11}, "mean_difference": 0.0137, "mean_absolute_difference_as_percent_of_the_mean_size": 27.6, "mean_absolute_difference_in_changes_between_members_as_percent_of_their_mean_size": 30.8}, "RPBE against rev-vdW-DF2": {"on_each_member's_sign": {"agree": 4, "disagree": 0, "too_close_to_tell": 4}, "on_each_pair's_order": {"agree": 18, "disagree": 0, "too_close_to_tell": 10}, "mean_difference": -0.00875, "mean_absolute_difference_as_percent_of_the_mean_size": 19.4, "mean_absolute_difference_in_changes_between_members_as_percent_of_their_mean_size": 19.4}}}]}